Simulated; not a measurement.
{"formula": "Nb2V2W", "space_group": "Cmcm", "property": "orbital make-up of the electronic states", "method": {"name": "r²SCAN, with Löwdin's projections of the states", "program": "our DFT code", "known_error": "In our tests on 61 crystals, our DFT code and VASP agreed within 0.05 eV on a centre and 1 point on a share nine times in ten, but another choice of orbitals often changes a share by 10 to 60% of itself, and typically moves a centre by 0.1 eV, or by 0.3 for an early metal's d and 0.7 for a metal's p."}, "notes": ["Our DFT code projects the states on free atoms' orbitals, made orthogonal by Löwdin's method, and our own script averages over energy, so counts and shares are approximate.", "A shell's centre is the mean energy of the middle 80% of its filled states, over all its element's atoms, and its marks are the means around their 10% and 90% points. Its count includes its share of the bonds, so a formally empty shell has one too.", "Energies are from the Fermi level, and states are counted down to −17 eV. A shell may have gaps between its marks, so its centre is a mean and needn't be a level. Weight in a distant band can pull a mark far out, and the centre too.", "Densities of states are of both spins, and are converged to about 5%, except beside narrow peaks and in dips. Those at the Fermi level are averaged over about 0.1 eV, so beside a steep edge they take in its tail.", "The rest of the states lies in shells that aren't named, such as most elements' outer s, or in no orbital, as between the atoms. Most metals' empty p shells aren't projected on, so their neighbours' counts and shares take in part of that weight.", "These states are calculated without spin–orbit coupling, which would split W 5d."], "caution": "The crystal's structure or ground state is in some doubt; see the notes after the results.", "values": {"filled_shells": {"Nb 4d": {"electrons_per_atom": 4.3, "centre_eV": -1.99, "lower_mark_eV": -3.8, "upper_mark_eV": -0.5}, "V 3d": {"electrons_per_atom": 3.9, "centre_eV": -1.42, "lower_mark_eV": -3.0, "upper_mark_eV": -0.3}, "W 5d": {"electrons_per_atom": 5.0, "centre_eV": -2.09, "lower_mark_eV": -3.7, "upper_mark_eV": -0.6}}, "states_at_the_fermi_level_per_eV_per_atom": 0.99, "mean_states_per_eV_per_atom_in_ranges_from_the_fermi_level": {"−1.5 to 0 eV": 1.4, "−0.3 to 0 eV": 1.06, "0 to 0.3 eV": 0.94, "0 to 1.5 eV": 0.66}, "shares_at_the_fermi_level_percent": {"V 3d": 45, "Nb 4d": 30, "W 5d": 11, "the rest": 13}, "states_at_the_fermi_level_per_eV_per_atom_of_its_element": {"Nb 4d": 0.75, "V 3d": 1.12, "W 5d": 0.54}}, "structure": {"cell": {"a": 3.188, "b": 22.008, "c": 4.486}, "sites": [["Nb", "4c", 0, 0.1414, 0.25], ["Nb", "4c", 0, 0.752, 0.25], ["V", "4c", 0, 0.5425, 0.25], ["V", "4c", 0, 0.9553, 0.25], ["W", "4c", 0, 0.3592, 0.25]], "relaxed_in": "r²SCAN", "starting_structure": "a calculated one from the Alexandria database"}, "ground_state": {"method": "r²SCAN", "program": "our DFT code", "energy_above_hull_meV_per_atom": 83, "magnetic_order": "antiferromagnetic"}, "notes_on_the_results": {"notes": ["Within 1.5 eV of the Fermi level the density of states, per eV and atom and averaged over about 0.1 eV, is highest (1.62) at −0.60 eV. It stays above half of that from −2.23 to +0.33 eV, which reaches beyond those 1.5 eV. Within 1.5 eV of the Fermi level it is lowest (0.43) at +0.80 eV.", "The remaining notes are on the crystal's structure and ground state.", "Only some starts reach its moments, and DFT often gives such a metal moments that the real one lacks, so this one's may not be real.", "In its magnetic order, a distortion shifts atoms by up to 0.01 Å, which is averaged out in the structure that is given."]}, "run_times": {"this_property": ["Our DFT code, r²SCAN single point with density of states (20 atoms, 196 k-points, 1,014-point k-mesh for the density of states, spin-polarised): 5.2 min on 16 vCPUs (AMD EPYC)."]}}